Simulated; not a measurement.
{"formula": "LiAcOS", "space_group": "P4/nmm", "property": "spin–orbit splittings at the band edges", "method": {"name": "r²SCAN with spin–orbit coupling", "program": "dft", "known_error": "In our tests on 11 semiconductors with no atom heavier than tellurium, r²SCAN's split-off energies were typically 5% under the measured ones (in Carrier and Wei, arXiv:cond-mat/0403409), while its gaps are usually too narrow, and its spin splittings have had only one test against measurement (Sakano et al., arXiv:1205.3005)."}, "notes": ["The bands, and so the gap, were made self-consistent with spin–orbit coupling, with no atom moved.", "The crystal has an inversion, which with time reversal keeps every level twofold, so no band's spins are split.", "The remaining notes are on the crystal's structure and ground state.", "The gap in r²SCAN is typically 20 to 30% too narrow, by our tests."], "structure": {"origin_choice": 2, "cell": {"a": 4.128, "c": 8.915}, "sites": [["Li", "2a", 0.75, 0.25, 0], ["Ac", "2c", 0.25, 0.25, 0.352], ["O", "2b", 0.75, 0.25, 0.5], ["S", "2c", 0.25, 0.25, 0.8467]], "relaxed_in": "r²SCAN", "starting_structure": "a calculated one from the Alexandria database"}, "values": {"r²SCAN_gap_without_the_coupling_eV": 3.72, "r²SCAN_gap_with_the_coupling_eV": 3.63, "valence_top_at": "Γ", "conduction_bottom_at": "Γ", "valence_split_off_energy_eV": 0.24, "valence_spin_splitting_meV": 0, "valence_spin_splitting_coefficient_α_eV_Å": 0, "conduction_spin_splitting_meV": 0, "conduction_spin_splitting_coefficient_α_eV_Å": 0}, "ground_state": {"method": "r²SCAN", "program": "dft", "energy_above_hull_meV_per_atom": 0, "magnetic_order": "none"}, "notes_on_the_results": {"notes": ["Without the coupling, the valence edge at Γ has three levels within 57 meV. With it, the second pair of levels there lies 55 meV lower than the first, and the third 273 meV lower. That fits one threefold level which the crystal field has split, with a split-off energy of 241 meV, though the levels' orbitals weren't examined.", "Without the coupling, the conduction edge isn't a threefold level that lies clear of the other bands, so it gets no split-off energy."]}, "run_times": {"this_property": ["r²SCAN+SOC single point with band energies (8 atoms, 64 k-points, with a search for the band edges over many further k-points): 37 s on 16 vCPUs (AMD EPYC)."]}}